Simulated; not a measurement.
{"formula": "CaTi2F10", "space_group": "C2", "property": "phonon spectrum", "method": {"name": "harmonic phonons by finite displacements in r²SCAN", "program": "Our DFT code for the forces and phonopy 4.13 for the interpolation, with our own scripts for the force constants and sums", "known_error": "In our tests of r²SCAN, 11 of 136 crystals with a measured structure had an imaginary mode, and in 7 crystals whose lowest mode was at 20i to 73i cm⁻¹, VASP's lay within 9 cm⁻¹ of it."}, "notes": ["The force constants are from frozen waves at 6 distinct wavevectors, on a superlattice that is at least 11 Å across.", "The LO–TO splitting is from Born charges and ε∞ found by perturbation theory in our DFT code with r²SCAN.", "The optical frequencies at Γ are without the shift of the longitudinal modes.", "The zone's boundary is listed only where a wave doubles the cell.", "The dispersion's lines are in the reciprocal axes of the conventional cell, and run from Γ up to the wave that doubles the primitive cell. A point with * is interpolated, which is least sure for the lowest branches, and can make a real mode imaginary. At ζ = 0 the longitudinal modes have their shift for that direction.", "A negative frequency is an imaginary one.", "Wavevectors q are in the reciprocal axes of the conventional cell.", "The remaining notes are on the crystal's structure and ground state.", "The gap of a halide in r²SCAN is typically 25 to 35% too narrow, by our tests."], "caution": "Some of these results are doubtful; see the notes after them.", "structure": {"cell": {"a": 9.067, "b": 6.547, "c": 7.738, "beta": 117.09}, "sites": [["Ca", "2a", 0, 0, 0], ["Ti", "4c", 0.0096, 0.4609, 0.258], ["F", "2a", 0, 0.3993, 0], ["F", "2b", 0, 0.5029, 0.5], ["F", "4c", 0.0189, 0.7309, 0.1954], ["F", "4c", 0.0181, 0.181, 0.7515], ["F", "4c", 0.2275, 0.44, 0.3844], ["F", "4c", 0.2238, 0.4902, 0.862]], "relaxed_in": "r²SCAN", "starting_structure": "a calculated one from the Materials Project"}, "values": {"has_imaginary_modes": true, "most_imaginary_frequency_cm-1": -21, "most_imaginary_at": "q = (1, 0, 0)", "highest_frequency_cm-1": 796, "optical_frequencies_at_gamma_cm-1": [-8, 25, 50, 93, 106, 108, 109, 128, 144, 148, 165, 177, 193, 201, 232, 233, 257, 260, 272, 274, 283, 291, 306, 313, 342, 424, 445, 484, 500, 516, 589, 597, 629, 635, 716, 721], "highest_longitudinal_frequency_at_gamma_cm-1": 796, "frequencies_at_zone_boundary_cm-1": {"q = (1, 0, 0)": [-21, 22, 47, 49, 59, 71, 87, 106, 109, 111, 135, 149, 158, 166, 172, 192, 199, 215, 233, 252, 259, 268, 275, 279, 287, 313, 340, 345, 427, 445, 489, 516, 573, 590, 602, 616, 647, 721, 745], "q = (1/2, 1/2, 0)": [-21, 39, 53, 65, 70, 79, 81, 99, 114, 121, 143, 147, 153, 162, 172, 173, 186, 209, 230, 260, 271, 277, 285, 290, 301, 302, 316, 348, 426, 446, 498, 502, 510, 605, 618, 627, 678, 716, 768], "q = (1/2, 1/2, 1/2)": [10, 33, 43, 55, 70, 79, 96, 108, 118, 131, 136, 141, 157, 167, 185, 205, 209, 230, 253, 260, 267, 275, 276, 290, 307, 318, 328, 345, 356, 464, 481, 511, 518, 612, 634, 656, 677, 728, 734], "q = (0, 0, 1/2)": [15, 27, 31, 47, 74, 94, 98, 99, 108, 115, 123, 125, 152, 172, 195, 208, 211, 244, 249, 268, 276, 281, 288, 293, 297, 308, 309, 356, 376, 473, 494, 500, 575, 592, 599, 636, 664, 726, 742], "q = (1, 0, 1/2)": [37, 48, 54, 64, 66, 90, 96, 103, 117, 125, 132, 133, 152, 171, 184, 200, 211, 229, 242, 263, 273, 276, 292, 295, 301, 303, 321, 356, 357, 468, 489, 502, 572, 598, 606, 628, 648, 735, 739]}, "dispersion_cm-1": {"(ζ, 0, 0)": {"ζ = 0": [-8, 0, 0, 0, 25, 50, 93, 106, 108, 109, 128, 144, 148, 168, 177, 193, 201, 232, 252, 260, 271, 272, 274, 283, 291, 306, 313, 342, 424, 445, 501, 506, 530, 590, 597, 629, 663, 721, 796], "ζ = 1/2*": [-13, 25, 35, 41, 58, 73, 91, 99, 102, 113, 128, 141, 153, 164, 172, 194, 201, 213, 235, 254, 271, 274, 277, 285, 299, 310, 320, 343, 425, 443, 495, 515, 548, 589, 600, 618, 657, 720, 772], "ζ = 1": [-21, 22, 47, 49, 59, 71, 87, 106, 109, 111, 135, 149, 158, 166, 172, 192, 199, 215, 233, 252, 259, 268, 275, 279, 287, 313, 340, 345, 427, 445, 489, 516, 573, 590, 602, 616, 647, 721, 745]}, "(0, ζ, 0)": {"ζ = 0": [-8, 0, 0, 0, 25, 50, 93, 106, 108, 112, 128, 144, 152, 165, 179, 201, 232, 233, 237, 257, 261, 272, 276, 283, 291, 313, 317, 345, 426, 445, 484, 501, 516, 589, 624, 635, 715, 716, 739], "ζ = 1/2*": [-14, 44, 45, 56, 62, 72, 84, 110, 115, 124, 142, 150, 151, 162, 173, 175, 188, 222, 236, 256, 264, 273, 277, 282, 296, 301, 329, 349, 430, 446, 483, 506, 514, 611, 618, 639, 706, 720, 728], "ζ = 11/12*": [-21, 26, 47, 50, 60, 71, 87, 106, 110, 112, 135, 149, 157, 166, 172, 191, 198, 215, 234, 249, 259, 268, 275, 280, 288, 313, 340, 345, 427, 445, 489, 515, 566, 592, 600, 626, 647, 721, 744], "ζ = 1": [-21, 22, 47, 49, 59, 71, 87, 106, 109, 111, 135, 149, 158, 166, 172, 192, 199, 215, 233, 252, 259, 268, 275, 279, 287, 313, 340, 345, 427, 445, 489, 516, 573, 590, 602, 616, 647, 721, 745]}, "(0, 0, ζ)": {"ζ = 0": [-5, 0, 0, 0, 31, 50, 103, 108, 108, 109, 128, 148, 165, 177, 193, 196, 209, 232, 236, 258, 260, 274, 278, 286, 306, 313, 338, 342, 424, 472, 499, 501, 572, 593, 597, 629, 658, 721, 748], "ζ = 1/12*": [-8, 9, 11, 24, 33, 50, 102, 107, 108, 110, 127, 148, 161, 180, 192, 197, 210, 234, 236, 258, 260, 275, 279, 286, 306, 312, 337, 343, 421, 472, 498, 501, 573, 593, 597, 630, 658, 721, 748], "ζ = 1/4*": [4, 21, 24, 48, 51, 65, 100, 104, 109, 117, 123, 144, 149, 180, 191, 203, 211, 239, 245, 256, 266, 276, 283, 287, 302, 309, 330, 348, 403, 472, 495, 500, 574, 592, 598, 632, 661, 723, 746], "ζ = 1/2": [15, 27, 31, 47, 74, 94, 98, 99, 108, 115, 123, 125, 152, 172, 195, 208, 211, 244, 249, 268, 276, 281, 288, 293, 297, 308, 309, 356, 376, 473, 494, 500, 575, 592, 599, 636, 664, 726, 742]}}, "density_of_states": {"bin_width_cm-1": 40, "percent_of_modes": [4, 10, 9, 10, 7, 6, 11, 9, 5, 1, 1, 3, 6, 1, 1, 6, 3, 2, 4, 0], "percent_imaginary": 0.7}, "mean_frequency_cm-1": null, "zero_point_energy_meV_per_atom": null, "vibrational_entropy_J_per_K_mol_atoms": null, "isochoric_heat_capacity_J_per_K_mol_atoms": null}, "ground_state": {"method": "r²SCAN", "program": "our DFT code", "energy_above_hull_meV_per_atom": 38, "magnetic_order": "none"}, "notes_on_the_results": {"notes": ["There are imaginary modes at 3 of the 6 wavevectors that were calculated. The lowest calculated mode is 21i cm⁻¹ at the zone-boundary point q = (1, 0, 0). It has 82% of its kinetic energy on F and 12% on Ti. F moves furthest. So the crystal would probably distort at 0 K, unless zero-point motion prevents it. Heat can make such a structure stable, which harmonic phonons can't show.", "The sums over the modes don't count as values, since they need every mode to be real. With every imaginary mode, which is 0.7% of all, taken as a real one of the same size, the sums over the zone give a mean frequency of 292 cm⁻¹, a zero-point energy of 54.3 meV per atom, and at 298 K an entropy of 27.0 and a heat capacity of 20.4 J/(K·mol of atoms). The lowest gap in the spectrum runs from 431 to 443 cm⁻¹.", "The remaining notes are on the crystal's structure and ground state.", "The crystal lies 38 meV per atom above another structure of this formula, one from our own calculations in space group Pban."]}, "run_times": {"this_property": ["Our DFT code, r²SCAN single point, 43 runs (13 atoms, 4×4×4 k-mesh): 14 to 21 s each on 4 vCPUs (AMD EPYC), summing to 13 min.", "Our DFT code, r²SCAN single point, 139 runs (26 atoms, 32 k-points): 8 to 20 s each on 16 vCPUs, summing to 29 min.", "Our DFT code, r²SCAN DFPT permittivity and Born charges with their ground state (13 atoms, 48 k-points, further k-points of its own for the field's response): 9 s on 16 vCPUs (AMD EPYC).", "phonopy, phonon spectrum and thermal properties from given force constants (13 atoms): 6 s on 4 vCPUs (AMD EPYC).", "phonopy, phonon density of states from given force constants (13 atoms): 4 s on 4 vCPUs (AMD EPYC).", "phonopy, phonon dispersion from given force constants (13 atoms): 2 s on 4 vCPUs (AMD EPYC).", "Together these used 8.7 vCPU-hours."]}}